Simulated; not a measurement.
{"formula": "YCoIn4", "space_group": "Cmcm", "property": "electric field gradients and quadrupole couplings", "method": {"name": "r²SCAN", "program": "dft", "known_error": "In our tests on 74 crystals, none a known magnet or with a U, 83 quadrupole couplings lay typically 10% from the measured ones, but small ones can be far off, and in four salts with nearly degenerate d orbitals Fe's Mössbauer splittings were mostly 1.6 to 3 times too large."}, "notes": ["The gradients are for atoms at rest. Vzz is the tensor's principal value of largest size. A coupling is the size of eQVzz/h, for the isotope's tabulated quadrupole moment Q (Stone, IAEA, INDC(NDS)-0833, 2021). A site's number counts its element's sites in the structure's order.", "Spin–orbit coupling is left out, which can move the gradients at and beside In. In our tests it moved some heavy elements' by next to nothing, and Bi's in Bi₂Se₃ by over half.", "The gradients are those of the magnetic state, whose order, uneven filling of the orbitals or slight distortion can give a site a gradient or an asymmetry that the structure's symmetry forbids. Where it makes a site's atoms differ, the largest is given. An NQR line leaves out the hyperfine field of that order, which would split it.", "The remaining notes are on the crystal's structure and ground state.", "r²SCAN puts the magnetic metals Cr, Fe and Co too low in energy beside many of their compounds, so one that has been made can seem unstable, most of all where that element is among its competing phases."], "caution": "Some of these results are doubtful; see the notes after them.", "structure": {"cell": {"a": 4.367, "b": 16.472, "c": 7.284}, "sites": [["Y", "4c", 0, 0.3724, 0.25], ["Co", "4c", 0, 0.7277, 0.25], ["In", "4a", 0, 0, 0], ["In", "4c", 0, 0.5717, 0.25], ["In", "8f", 0, 0.1868, 0.0481]], "relaxed_in": "r²SCAN", "starting_structure": "a guess, made by putting other elements into a known structure and scaling its cell"}, "values": {"sites": {"Y": {"Vzz_1e21_V_per_m2": 5.12, "asymmetry": 0.12}, "Co": {"Vzz_1e21_V_per_m2": -1.24, "asymmetry": 0.64, "isotope": "59Co", "quadrupole_coupling_size_MHz": 12.5, "highest_NQR_line_MHz": 2.57}, "In1": {"Vzz_1e21_V_per_m2": 7.93, "asymmetry": 0.82, "Vzz_axis": "at 48° to its shortest bond (to In)", "isotope": "115In", "quadrupole_coupling_size_MHz": 148, "highest_NQR_line_MHz": 23.3}, "In2": {"Vzz_1e21_V_per_m2": -17.8, "asymmetry": 0.01, "Vzz_axis": "along b (towards a neighbouring Co)", "isotope": "115In", "quadrupole_coupling_size_MHz": 331, "highest_NQR_line_MHz": 55.2}, "In3": {"Vzz_1e21_V_per_m2": 10.0, "asymmetry": 0.79, "Vzz_axis": "at 51° to its shortest bond (to Co)", "isotope": "115In", "quadrupole_coupling_size_MHz": 187, "highest_NQR_line_MHz": 29.5}}}, "ground_state": {"method": "r²SCAN", "program": "dft", "energy_above_hull_meV_per_atom": 72, "magnetic_order": "antiferromagnetic"}, "notes_on_the_results": {"notes": ["By Löwdin's projections, In1's p orbital along the axis of Vzz holds 0.60 electrons, and the two across it 0.72 each on average; In2's p orbital along the axis of Vzz holds 0.84 electrons, and the two across it 0.62 each on average; In3's p orbital along the axis of Vzz holds 0.68 electrons, and the two across it 0.80 each on average. These counts move charge from anions to cations, so they compare only between sites with like neighbours, and to about 0.03 electron. In our tests such counts followed large changes of a gradient, but not always those of about 10%.", "At Y and Co, a coarser mesh of k-points may change the gradient by up to a quarter, or by 0.04 × 10²¹ V/m² where it is small.", "Where the asymmetry is near 1, Vzz's sign and axis say little.", "The remaining notes are on the crystal's structure and ground state.", "Only some starts reach its moments, and DFT often gives such a metal moments that the real one lacks, so this one's may not be real."]}, "run_times": {"this_property": ["r²SCAN single point with electric field gradients, 2 runs (24 atoms, spin-polarised): 2.0 min (180 k-points) and 3.8 min (360 k-points) on 16 vCPUs (AMD EPYC).", "r²SCAN single point (24 atoms, 200 k-points, spin-polarised): 99 s on 16 vCPUs (AMD EPYC).", "Together these used 2.0 vCPU-hours."]}}